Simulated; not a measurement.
{"formula": "C10H5Cl2NO2", "space_group": "P-1", "property": "refractive index and optical absorption", "method": {"name": "r²SCAN+rVV10 by independent particles, moved to HSE06's gap, without excitons, local fields, phonons or spin–orbit coupling", "program": "dft", "known_error": "In our tests on three crystals of molecules or rare-gas atoms the refractive index was 6 to 9% too high, partly because their relaxed cells are denser than the measured ones."}, "notes": ["Local fields, which are strong in a molecule or a molecular ion, would lower the index most along its bonds, and can halve the birefringence, though they hardly changed a carbonate's.", "The onsets rest on HSE06's gap, which is too narrow in such crystals, and leave out excitons, which lower a real edge and so take back much of that error, or reverse it. In our two tests, that gap lay 0.3 and 0.4 eV above the measured edge of absorption.", "Coordinates of k are in the reciprocal axes of the conventional cell.", "The remaining notes are on the crystal's structure and ground state.", "In a crystal of molecules, the gap in r²SCAN+rVV10 was typically 35 to 45% narrower than by G₀W₀ in our tests."], "structure": {"cell": {"a": 7.344, "b": 8.371, "c": 8.632, "alpha": 103.41, "beta": 94.63, "gamma": 118.73}, "sites": [["C", "2i", 0.1308, 0.0838, 0.33], ["C", "2i", 0.1587, 0.4525, 0.7595], ["C", "2i", 0.2205, 0.645, 0.7823], ["C", "2i", 0.211, 0.291, 0.3495], ["C", "2i", 0.2153, 0.4123, 0.4972], ["C", "2i", 0.2821, 0.723, 0.6592], ["C", "2i", 0.2813, 0.6065, 0.5121], ["C", "2i", 0.2806, 0.3691, 0.2266], ["C", "2i", 0.346, 0.6774, 0.3807], ["C", "2i", 0.3485, 0.5614, 0.2411], ["H", "2i", 0.1046, 0.1407, 0.6453], ["H", "2i", 0.109, 0.389, 0.8561], ["H", "2i", 0.3309, 0.8708, 0.6736], ["H", "2i", 0.3911, 0.8238, 0.391], ["H", "2i", 0.3992, 0.6145, 0.14], ["O", "2i", 0.0702, 1.0105, 0.6607], ["O", "2i", 0.2419, 0.0136, 0.3093], ["N", "2i", 0.1581, 0.3415, 0.6235], ["Cl", "2i", 0.2229, 0.7794, 0.9677], ["Cl", "2i", 0.2736, 0.2275, 0.0425]], "relaxed_in": "r²SCAN+rVV10", "starting_structure": "a measured one from the Crystallography Open Database"}, "values": {"refractive_index_at_long_wavelengths": 1.91, "electronic_permittivity": 3.66, "refractive_index_at_589_nm": 1.99, "refractive_index_at_589_nm_by_polarisation": {"at 27° from a": 1.61, "at 19° from b": 1.99, "at 27° from c": 2.32}, "birefringence_at_long_wavelengths": 0.601, "birefringence_at_589_nm": 0.712, "abbe_number": 14, "onset_of_direct_absorption_at_1_per_μm_eV": 3.77, "onset_above_band_gap_eV": 0.07, "onset_of_direct_absorption_at_10_per_μm_eV": 3.83, "direct_absorption_at_589_nm_per_μm": 0, "efficiency_of_an_ideal_solar_cell_0.5_μm_thick_by_direct_absorption_percent": 0.4}, "ground_state": {"method": "r²SCAN+rVV10", "program": "dft", "energy_above_hull_meV_per_atom": 262, "magnetic_order": "none"}, "notes_on_the_results": {"notes": ["Every transition is moved up by 0.75 eV, which makes the least direct gap 3.70 eV, as in HSE06. That is also its band gap.", "The transition across r²SCAN+rVV10's least direct gap, at the zone-boundary point k = (0, 0.5, 0), is forbidden or nearly so: its Kane energy 2|p|²/m is under 0.01 eV. The first transition at that point whose mean Kane energy is 1 eV or more lies 0.12 eV higher.", "Some polarisation reaches 1 per μm at 3.77 eV, and at 3.86 eV all of them do, a spread of 0.10 eV. The first polarisation lies at 13° from c and the last at 30° from a, 89° apart.", "Up to 11 eV, the mean ε₂, smoothed by 0.1 eV, has 5 peaks, of which the lowest in energy and the most prominent are 4.1 at 3.9 eV, 5.3 at 4.4 eV, 6.5 at 5.0 eV and 1.5 at 8.5 eV.", "The remaining notes are on the crystal's structure and ground state.", "Its volume ends 7% smaller than in the measured structure from which it began. The calculation leaves out thermal and zero-point expansion."]}, "run_times": {"this_property": ["HSE06 single point with band energies (40 atoms, 3×3×3 k-mesh, bands at 7 k-points): 21 s on 32 vCPUs (AMD EPYC).", "r²SCAN+rVV10 single point with independent-particle optics (40 atoms, 48 k-points, 179 bands, k·p interpolation between the k-points): 37 s on 16 vCPUs (AMD EPYC).", "r²SCAN+rVV10 single point with independent-particle optics (40 atoms, 48 k-points, 1 k-point for the optics, 58 empty bands): 21 s on 16 vCPUs (AMD EPYC).", "Together these used 27 vCPU-minutes."]}}